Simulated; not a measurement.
{"formula": "LaIrSe3", "space_group": "Pnma", "property": "electric field gradients and quadrupole couplings", "method": {"name": "r²SCAN", "program": "dft", "known_error": "These runs use's own PAW data, which differ from the ground state's."}, "notes": ["The gradients are for atoms at rest. Vzz is the tensor's principal value of largest size. A coupling is the size of eQVzz/h, for the isotope's tabulated quadrupole moment Q (Stone, IAEA, INDC(NDS)-0833, 2021). A site's number counts its element's sites in the structure's order.", "Spin–orbit coupling is left out, which can move the gradients at and beside Ir. In our tests it moved some heavy elements' by next to nothing, and Bi's in Bi₂Se₃ by over half."], "structure": {"cell": {"a": 8.265, "b": 3.998, "c": 13.565}, "sites": [["La", "4c", 0.1096, 0.25, 0.1705], ["Ir", "4c", 0.3253, 0.25, 0.9526], ["Se", "4c", 0.0045, 0.25, 0.4009], ["Se", "4c", 0.1764, 0.25, 0.7893], ["Se", "4c", 0.3465, 0.25, 0.5006]], "relaxed_in": "r²SCAN", "starting_structure": "a calculated one from the Open Quantum Materials Database"}, "values": {"sites": {"La": {"Vzz_1e21_V_per_m2": 2.93, "asymmetry": 0.7, "isotope": "139La", "quadrupole_coupling_size_MHz": 14.6, "highest_NQR_line_MHz": 2.97}, "Ir": {"Vzz_1e21_V_per_m2": 8.99, "asymmetry": 0.62, "Vzz_axis": "at 77° to its shortest bond (to Se)", "isotope": "191Ir", "quadrupole_coupling_size_MHz": 177, "highest_NQR_line_MHz": 94.1}, "Se1": {"Vzz_1e21_V_per_m2": -11.3, "asymmetry": 0.32}, "Se2": {"Vzz_1e21_V_per_m2": 14.8, "asymmetry": 0.53}, "Se3": {"Vzz_1e21_V_per_m2": -19.0, "asymmetry": 0.47}}}, "ground_state": {"method": "r²SCAN", "program": "dft", "energy_above_hull_meV_per_atom": 26, "magnetic_order": "none"}, "notes_on_the_results": {"notes": ["By Löwdin's projections in the DFT code, Ir's d orbitals hold 7.94 electrons, and dxy + dx²−y² − (dxz + dyz)/2 − dz² is −0.07, with z along the axis of Vzz. These counts move charge from anions to cations, so they compare only between sites with like neighbours, and to about 0.03 electron. A positive imbalance makes Vzz more positive, but uneven p orbitals, which aren't counted, often outweigh it.", "The gradient at Ir is less sure than the known error says.", "The remaining notes are on the crystal's structure and ground state.", "At its size, the gap in r²SCAN is typically 20 to 40% too narrow, by our tests, and can be under half the real one."]}, "run_times": {"this_property": ["r²SCAN single point with electric field gradients (20 atoms, 84 k-points): 2.0 min on 4 vCPUs (Intel Xeon).", "r²SCAN single point (20 atoms, 84 k-points): 49 s on 4 vCPUs (AMD EPYC).", "Together these used 11 vCPU-minutes."]}}